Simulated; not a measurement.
{"property": "formation energy and charge levels of a defect in a 2D semiconductor or insulator", "host": "monolayer MoSSe (Janus 2H)", "formula": "MoSSe", "defect": "an adatom of Ni on the S face", "symbol": "Ni_ad", "series": ["Adatoms on the S face, in monolayer MoSSe, with what is put in changing", "Monolayers with Ni as an adatom, with the host changing"], "method": "Plane-wave PAW DFT in our DFT code, on a free-standing monolayer that repeats only in its plane, with no symmetry and no vibrations. r²SCAN+rVV10 made 100 rough relaxations in a cell of 48 sites at one k-point, from different sites, remade bonds, random moves and net spins, and from the lowest neutral shapes among 120 relaxations in the learned potential PET-MAD and in another. r²SCAN+rVV10 relaxed the lowest few at each charge in the main cell of 108 sites at Γ, and HSE06, which has no dispersion here, relaxed the lowest few of those, and each charge's shape at the next. r²SCAN+rVV10 also tried HSE06's lowest. rev-vdW-DF2 relaxed only r²SCAN+rVV10's lowest, or failing that HSE06's. Each of these three functionals has its own lattice, which is held. Forces were brought under 0.025 eV/Å. The charges from −2 to +2 were tried. The screened hybrid is a single point on HSE06's structure. It is r²SCAN with a share of exact exchange that follows the sheet's calculated screening, from 6% at short range to 100% at long range. Spin–orbit coupling is only in the values that name it, which are single points with any moment along the normal. Each listed charge's lowest state in the main cell was tested by our DFT code's search for lower electronic states. A charged cell is corrected to a lone defect by our own form of the dielectric-slab correction (after Komsa and others, Phys. Rev. X 4, 031044), with r²SCAN+rVV10's static polarisabilities and the far atoms' potentials.", "lab_check_and_known_error": "This kind missed its lab check for levels, sites and ionisation energies, and passed it for the type of doping. The levels were measured by tunnelling in Mo and W dichalcogenides on substrates, while these sheets are free, and are themselves uncertain by 0.1 to 0.35 eV. With spin–orbit shifts added, HSE06's one-electron levels missed 21 measured depths by 0.30 eV on average (14% of the gap, against a mark of 10%), mostly by being shallower, and ordered 87% of clearly different pairs rightly. Its charge transition levels missed 12 by 0.29 eV (15%), the screened hybrid's by 0.27 (14%), and both ordered only 55% rightly. HSE06 had the measured type of doping in 24 of 26 cases, and the site, shape or spin in 10 of 14, some of them measured on thicker crystals, and two hosts' ionisation energies missed by 3% on average. Before doubtful measurements were set aside those were 25 of 29, 10 of 15 and, for three hosts, 6%. No formation energy was checked against a measurement. In r²SCAN+rVV10, and mostly in Mo and W dichalcogenides, a cell about twice as large moved formation energies and levels by 0.02 eV on average (under 1% of the mean energy or gap), though a shallow carrier's can move by 0.2. In that functional VASP repeated 49 formation energies to 0.02 eV on average (0.7% of their mean size), and 99 levels to under 0.01 eV (0.3% of the gap). In 59 cases from across this kind, a search with three times the starts found an HSE06 state that was over 0.1 eV lower (4% of a typical gap) at 10 of 195 charges, by up to 0.85 eV, though at none in a Mo or W dichalcogenide.", "definitions": "A defect counts as named while its guests stay near their sites and no other atom leaves its own by most of a bond. Other defects of the same atoms, such as swaps, weren't searched in full. Charge transition levels are thermodynamic, between the lowest shapes and spins found at each charge, and include the weakly screened energy of charging a sheet in vacuum. Of the band gaps, only the screened hybrid's and G₀W₀'s have that energy too, so a level just beyond another method's edge (a negative depth) can be inside a free sheet's gap. The screened hybrid's depths can be a few tenths of an eV too large, as its gap is mostly wider than G₀W₀'s and lacks spin–orbit coupling. A substrate or a dielectric would narrow the gap, and make donors and acceptors shallower. A carrier spreads over the cell if its mean weight on the outer half of the atoms is over 60% of that on all. A charge that is only such a carrier isn't counted, and a method that doesn't hold a charge has no value for its levels. A defect that is positive at mid-gap acts as a donor, and one that is negative as an acceptor, while a neutral one may still be a deep trap. There two charges are given where a level lies within 0.1 eV, and a neutral defect's spread carrier counts as given up. The screening length is 2π times the in-plane polarisability. One-electron levels are Kohn–Sham eigenvalues above that method's valence band, aligned by the far atoms with no charge correction. They're among the ten bands on either side of the last filled one, less those that spread over the cell. Without spin or spin–orbit coupling each holds two electrons. HSE06's solid reservoirs have r²SCAN+rVV10's cells, which are scaled to its own minimum unless they hold layers, chains or molecules. In a limit that is rich in one of the host's elements, the monolayer sets the other's, and no further compound is considered. A method in which the monolayer is unstable against its elements has no such limits. Heights count from the bent sheet, and nearest atoms are in Å from the defect's middle, with z along the normal. Moments are Hirshfeld's. A small v is a vacancy.", "notes": ["The functionals differ over magnetic metals, and HSE06 suits them least, so formation energies from metallic Ni are less sure, though the levels don't rest on that. In HSE06, r²SCAN+rVV10 and rev-vdW-DF2 that metal has 0.9, 0.7 and 0.6 μB, and a cohesion of 3.4, 4.8 and 4.9 eV an atom.", "In HSE06 the level to the charge +2 lies well inside the valence band, and isn't listed.", "In r²SCAN+rVV10 the level to the charge -1 lies well inside the conduction band, and isn't listed.", "At the charge -2, r²SCAN+rVV10 didn't hold a further electron at the defect."], "host_values": {"vacuum": "Energies count from the mean of the two faces' vacuum levels. In HSE06 that of the S face, at positive z, lies 0.78 eV above the Se face's.", "lattice_constants_Å": {"HSE06": [3.215], "r²SCAN+rVV10": [3.237], "rev-vdW-DF2": [3.236]}, "bonds_in_HSE06_Å": {"Mo–S": [2.4], "Mo–Se": [2.5]}, "band_gap_eV": {"HSE06": 2.1, "screened hybrid": 2.59, "r²SCAN+rVV10": 1.67, "rev-vdW-DF2": 1.61, "r²SCAN+rVV10 with spin–orbit coupling": 1.6, "G₀W₀ from r²SCAN, on HSE06's structure": 2.33}, "valence_band_from_the_vacuum_eV": {"HSE06": -6.07, "screened hybrid": -6.33, "r²SCAN+rVV10": -5.88, "rev-vdW-DF2": -5.86, "r²SCAN+rVV10 with spin–orbit coupling": -5.82}, "static_screening_length_in_r²SCAN+rVV10_Å": 46.3, "formation_energy_eV_per_formula_unit": {"HSE06": -2.58, "r²SCAN+rVV10": -2.38, "rev-vdW-DF2": -2.23}}, "formation_energy_when_neutral_eV": {"from fcc Ni": {"HSE06": 1.42, "r²SCAN+rVV10": 1.5, "rev-vdW-DF2": 1.38}}, "energy_released_as_the_free_neutral_atom_joins_the_sheet_eV": {"HSE06": 1.95, "r²SCAN+rVV10": 3.34, "rev-vdW-DF2": 3.5}, "charge_with_the_Fermi_level_at_mid_gap": {"HSE06": "+1 or 0", "screened hybrid": "0", "r²SCAN+rVV10": "0", "rev-vdW-DF2": "0"}, "charges_stable_within_the_gap": {"HSE06": [1, 0], "screened hybrid": [1, 0]}, "charge_transition_levels": [{"transition": "(+1/0)", "from_the_vacuum_eV": {"HSE06": -5.03, "screened hybrid": -5.58, "r²SCAN+rVV10": -5.77, "rev-vdW-DF2": -5.99, "r²SCAN+rVV10 with spin–orbit coupling": -5.76}, "above_the_valence_band_eV": {"HSE06": 1.04, "screened hybrid": 0.75, "r²SCAN+rVV10": 0.11, "rev-vdW-DF2": -0.12, "r²SCAN+rVV10 with spin–orbit coupling": 0.05}, "below_the_conduction_band_eV": {"HSE06": 1.06, "screened hybrid": 1.84, "r²SCAN+rVV10": 1.55, "rev-vdW-DF2": 1.74, "r²SCAN+rVV10 with spin–orbit coupling": 1.54}}], "agreement_of_the_methods": "HSE06, r²SCAN+rVV10 and rev-vdW-DF2 agree on the sign of the formation energy from the elements, and span 0.12 eV, or 8% of the largest. HSE06, screened hybrid, r²SCAN+rVV10 and rev-vdW-DF2 agree on its charge at mid-gap, though a level lies close to there. From the vacuum, the 4 functionals' (+1/0) levels span 0.96 eV, or 46% of HSE06's gap.", "states": [{"charge": 1, "method": "HSE06", "net_spin_μB": 1, "structure": "One Ni lies 1.22 Å beyond the sheet's outer plane of atoms, in line with a site of Mo along the normal, with 3 S at 2.25 (×2) and 2.28 Å and 1 Mo at 2.73 Å.", "largest_moments_μB": ["Ni 0.95"], "Bader_charges_e": ["Ni +0.64"], "one_electron_levels_in_the_gap_eV": {"HSE06": ["2.03: up, empty, 78% on Mo, 10% on S, 10% on Se"], "r²SCAN+rVV10 with spin–orbit coupling": ["0.56: empty", "1.52: empty"]}, "charge_correction_eV": 0.84, "nearest_atoms": ["Ni 0.00 0.00 2.85", "S 1.62 -0.99 1.65", "S -0.05 1.90 1.65", "S -1.68 -0.97 1.66", "Mo -0.03 -0.02 0.12"]}, {"charge": 0, "method": "HSE06", "net_spin_μB": 0, "structure": "One Ni lies 0.96 Å beyond the sheet's outer plane of atoms, in line with a site of Mo along the normal, with 3 S at 2.12 Å and 1 Mo at 2.49 Å.", "Bader_charges_e": ["Ni +0.32"], "one_electron_levels_in_the_gap_eV": {"HSE06": ["0.17 (×2): filled, 47% on Ni, 30% on Mo, 17% on S, 7% on Se", "0.26: filled, 35% on Mo, 35% on Ni, 24% on S, 6% on Se"], "r²SCAN+rVV10 with spin–orbit coupling": ["0.20 (×4): filled", "0.25 (×2): filled"]}, "nearest_atoms": ["Ni 0.00 0.00 2.58", "S 0.00 1.91 1.66", "S -1.66 -0.96 1.66", "S 1.66 -0.96 1.66", "Mo 0.00 0.00 0.09", "S -3.22 1.86 1.61", "S 0.00 -3.72 1.61", "S 3.23 1.86 1.61"], "next_states_found": [{"higher_by_eV": {"HSE06": 0.27}, "net_spin_μB": 0, "structure": "One Ni lies 0.61 Å beyond the sheet's outer plane of atoms, in a hollow, with 3 S at 2.07 Å and 3 Mo at 2.81 Å."}, {"higher_by_eV": {"HSE06": 0.49}, "net_spin_μB": 2, "structure": "One Ni lies 1.22 Å beyond the sheet's outer plane of atoms, in line with a site of Mo along the normal, with 3 S at 2.25 (×2) and 2.28 Å and 1 Mo at 2.73 Å."}]}], "lowest_neutral_shapes_of_the_search": [{"method": "r²SCAN+rVV10, roughly, in the small cell", "above_the_lowest_eV": 0.0, "net_spin_μB": 0, "structure": "One Ni lies 0.94 Å beyond the sheet's outer plane of atoms, in line with a site of Mo along the normal, with 3 S at 2.11 Å and 1 Mo at 2.49 Å."}, {"method": "r²SCAN+rVV10, roughly, in the small cell", "above_the_lowest_eV": 0.22, "net_spin_μB": 0, "structure": "One Ni lies 0.54 Å beyond the sheet's outer plane of atoms, in a hollow, with 3 S at 2.06 Å and 3 Mo at 2.78 Å."}, {"method": "r²SCAN+rVV10, roughly, in the small cell", "above_the_lowest_eV": 1.23, "net_spin_μB": 2, "structure": "One Ni lies 0.21 Å beyond the sheet's outer plane of atoms, in a hollow, with 3 S at 2.05 and 2.07 (×2) Å and 3 Mo at 2.62 (×2) and 2.65 Å."}, {"method": "r²SCAN+rVV10, roughly, in the small cell", "above_the_lowest_eV": 1.92, "net_spin_μB": 0, "structure": "One Ni lies 1.93 Å beyond the sheet's outer plane of atoms, in line with a site of S along the normal, with 1 S at 1.93 Å."}], "run_times": ["r²SCAN+rVV10 single point in our DFT code (48 atoms): 18 s on 4 vCPUs (AMD EPYC).", "r²SCAN+rVV10 rough relaxations of the search, up to eight in turn, in our DFT code, 21 runs (49 atoms): 67 to 3,902 s each on 4 vCPUs (AMD EPYC 9755).", "relaxations with a learned potential, and not DFT (49 atoms): 7 s on one shared H100.", "relaxations with the learned potential PET-MAD, and not DFT (49 atoms): 142 s on 16 vCPUs (AMD EPYC).", "r²SCAN+rVV10 single point in our DFT code, 4 runs (108 to 109 atoms): 32 to 198 s each on 16 vCPUs (AMD EPYC, AMD EPYC 9755, Intel Xeon 6975P-C).", "r²SCAN+rVV10 relaxation in our DFT code, 15 runs (109 atoms): 82 to 1,223 s each on 16 vCPUs (AMD EPYC 9755, Intel Xeon 6975P-C, Intel Xeon Platinum 8488C).", "HSE06 single point in our DFT code (108 atoms): 18 s on one H200.", "HSE06 relaxation in our DFT code, 8 runs (109 atoms): 13 to 43 s each on one H100.", "HSE06 search for a lower electronic state in our DFT code, 3 runs (109 atoms): 61 to 122 s each on one H100.", "screened hybrid single point in our DFT code (108 atoms): 24 s on one H200.", "screened hybrid single point with a search for a lower electronic state in our DFT code, 3 runs (109 atoms): 39 to 134 s each on one H100.", "rev-vdW-DF2 single point in our DFT code (108 atoms): 30 s on 16 vCPUs (AMD EPYC).", "rev-vdW-DF2 relaxation with a search for a lower electronic state in our DFT code, 3 runs (109 atoms): 79 to 351 s each on 16 vCPUs (AMD EPYC 9755, Intel Xeon 6975P-C).", "r²SCAN+rVV10 search for a lower electronic state in our DFT code, 2 runs (109 atoms): 562 to 746 s each on 16 vCPUs (AMD EPYC 9755, Intel Xeon 6975P-C).", "r²SCAN+rVV10 spin–orbit single point in our DFT code (108 atoms): 14 s on one H200.", "r²SCAN+rVV10 spin–orbit single point with a search for a lower electronic state in our DFT code, 2 runs (109 atoms): 21 to 63 s each on one H100."]}